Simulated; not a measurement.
{"formula": "NaPuWO4(SeO4)", "space_group": "I-4", "property": "electric field gradients and quadrupole couplings", "method": {"name": "r²SCAN+U (U = 1 eV on Pu and 3 eV on W)", "program": "dft", "known_error": "In our tests on 74 crystals, none a known magnet or with a U, 83 quadrupole couplings lay typically 10% from the measured ones, but small ones can be far off, and in four salts with nearly degenerate d orbitals Fe's Mössbauer splittings were mostly 1.6 to 3 times too large."}, "notes": ["The gradients are for atoms at rest. Vzz is the tensor's principal value of largest size. A coupling is the size of eQVzz/h, for the isotope's tabulated quadrupole moment Q (Stone, IAEA, INDC(NDS)-0833, 2021). A site's number counts its element's sites in the structure's order.", "Spin–orbit coupling is left out, which can move the gradients at and beside Pu and W. In our tests it moved some heavy elements' by next to nothing, and Bi's in Bi₂Se₃ by over half.", "We haven't compared a gradient at W with measurement, so the known error doesn't cover it.", "The remaining notes are on the crystal's structure and ground state.", "With spin–orbit coupling a gap in r²SCAN+U is usually too narrow, so it needn't be nearer the real one than the gap without.", "r²SCAN+U can choose the wrong magnetic order, or give one to a crystal that really has none."], "caution": "The crystal's structure or ground state is in some doubt; see the notes after the results.", "structure": {"cell": {"a": 5.244, "c": 11.551}, "sites": [["Na", "2a", 0, 0, 0], ["Pu", "2c", 0, 0.5, 0.25], ["W", "2b", 0, 0, 0.5], ["Se", "2d", 0, 0.5, 0.75], ["O", "8g", 0.1316, 0.2523, 0.4148], ["O", "8g", 0.1437, 0.7198, 0.8291]], "relaxed_in": "r²SCAN+U (U = 1 eV on Pu and 3 eV on W)", "starting_structure": "a calculated one from the Open Quantum Materials Database"}, "values": {"sites": {"Na": {"Vzz_1e21_V_per_m2": -0.041, "asymmetry": 0.18, "Vzz_axis": "at right angles to c", "isotope": "23Na", "quadrupole_coupling_size_MHz": 0.104, "highest_NQR_line_MHz": 0.052}, "Pu": {"Vzz_1e21_V_per_m2": null}, "W": {"Vzz_1e21_V_per_m2": 12.3, "asymmetry": 0.13}, "Se": {"Vzz_1e21_V_per_m2": 2.35, "asymmetry": 0.14}, "O1": {"Vzz_1e21_V_per_m2": 3.03, "asymmetry": 0.48, "isotope": "17O", "quadrupole_coupling_size_MHz": 1.87, "highest_NQR_line_MHz": 0.54}, "O2": {"Vzz_1e21_V_per_m2": 17.8, "asymmetry": 0.12, "isotope": "17O", "quadrupole_coupling_size_MHz": 11.0, "highest_NQR_line_MHz": 3.3}}}, "ground_state": {"method": "r²SCAN+U", "program": "dft", "energy_above_hull_meV_per_atom": 55, "magnetic_order": "ferromagnetic", "kind_of_order_is_decided_in_this_method": false}, "notes_on_the_results": {"notes": ["In 10²¹ V/m², Vzz comes out as −19.8 (asymmetry 0.72) at Pu. That isn't given as a value, since the f shell may be partly filled, and this calculation can't be relied on for which of its orbitals are filled.", "The gradients are those of the magnetic state, whose order, uneven filling of the orbitals or slight distortion can give a site a gradient or an asymmetry that the structure's symmetry forbids. Where it makes a site's atoms differ, the largest is given. Vzz runs from +2.91 to +3.03 at O1. An NQR line leaves out the hyperfine field of that order, which would split it.", "The remaining notes are on the crystal's structure and ground state.", "The ground state's moments on plutonium are the spins alone, without the orbital moments that spin–orbit coupling brings. The real moments on plutonium, and their order, may be quite different, or they may vanish.", "The magnetic order is undecided, since the lowest states are too close to rank with confidence.", "The gap depends on the order: in r²SCAN+U and on the same k-points, another state, with opposed spins and no net moment, has a gap that is 0.05 eV wider.", "An order of the f orbitals strains the crystal by up to 0.2%, which is averaged out in the structure that is given.", "The electrons with a U may settle in several states, and this is the lowest that a search found in this cell."]}, "run_times": {"this_property": ["r²SCAN+U single point with electric field gradients (12 atoms, 256 k-points, spin-polarised): 85 s on 16 vCPUs (Intel Xeon)."]}}